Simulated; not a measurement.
{"formula": "CrNi4", "space_group": "I4/m", "property": "orbital make-up of the electronic states", "method": {"name": "r²SCAN, with Löwdin's projections of the states", "program": "our DFT code", "known_error": "In our tests on 61 crystals, our DFT code and VASP agreed within 0.05 eV on a centre and 1 point on a share nine times in ten, but another choice of orbitals often changes a share by 10 to 60% of itself, and typically moves a centre by 0.1 eV, or by 0.3 for an early metal's d and 0.7 for a metal's p."}, "notes": ["Our DFT code projects the states on free atoms' orbitals, made orthogonal by Löwdin's method, and our own script averages over energy, so counts and shares are approximate.", "A shell's centre is the mean energy of the middle 80% of its filled states, over all its element's atoms, and its marks are the means around their 10% and 90% points. Its count includes its share of the bonds, so a formally empty shell has one too.", "Energies are from the Fermi level, and states are counted down to −12 eV, or −17 for Cr 3d. A shell may have gaps between its marks, so its centre is a mean and needn't be a level. Weight in a distant band can pull a mark far out, and the centre too.", "Densities of states are of both spins, and are converged to about 5%, except beside narrow peaks and in dips. Those at the Fermi level are averaged over about 0.1 eV, so beside a steep edge they take in its tail.", "The rest of the states lies in shells that aren't named, such as most elements' outer s, or in no orbital, as between the atoms. Most metals' empty p shells aren't projected on, so their neighbours' counts and shares take in part of that weight.", "The remaining notes are on the crystal's structure and ground state.", "r²SCAN puts the magnetic metals Cr, Fe and Co too low in energy beside many of their compounds, so one that has been made can seem unstable, most of all where that element is among its competing phases.", "r²SCAN can give a metal moments that are too large, or that the real one lacks, and can choose the wrong order."], "structure": {"cell": {"a": 5.565, "c": 3.491}, "sites": [["Cr", "2a", 0, 0, 0], ["Ni", "8h", 0.1982, 0.4007, 0]], "relaxed_in": "r²SCAN", "starting_structure": "a calculated one, made by putting other elements into a structure from the Materials Project or the Crystallography Open Database and relaxing it with the learned potential PET-OMat"}, "values": {"filled_shells": {"Cr 3d": {"electrons_per_atom": 5.1, "centre_eV": -2.35, "lower_mark_eV": -4.6, "upper_mark_eV": -0.4}, "Ni 3d": {"electrons_per_atom": 8.8, "centre_eV": -2.03, "lower_mark_eV": -3.9, "upper_mark_eV": -0.5}}, "states_at_the_fermi_level_per_eV_per_atom": 1.38, "mean_states_per_eV_per_atom_in_ranges_from_the_fermi_level": {"−1.5 to 0 eV": 2.0, "−0.3 to 0 eV": 1.75, "0 to 0.3 eV": 1.03, "0 to 1.5 eV": 0.64}, "shares_at_the_fermi_level_percent": {"Ni 3d": 76, "Cr 3d": 16, "the rest": 7}, "states_at_the_fermi_level_per_eV_per_atom_of_its_element": {"Cr 3d": 1.14, "Ni 3d": 1.32}}, "ground_state": {"method": "r²SCAN", "program": "our DFT code", "energy_above_hull_meV_per_atom": 45, "magnetic_order": "antiferromagnetic"}, "notes_on_the_results": {"notes": ["Within 1.5 eV of the Fermi level the density of states, per eV and atom and averaged over about 0.1 eV, is highest (2.57) at −1.10 eV. Within 1.5 eV of the Fermi level it is lowest (0.36) at +0.90 eV."]}, "run_times": {"this_property": ["Our DFT code, r²SCAN single point with density of states (10 atoms, 490 k-points, 2,736-point k-mesh for the density of states, spin-polarised): 75 s on 16 vCPUs (Intel Xeon)."]}}